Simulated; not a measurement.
{"what": "Modifying a surface, as before an etch: added HCl, on bare InP(110)", "coverage": "6 HCl molecules in the cell, which is 4.1 per nm², or 1 for each (1×1) cell of the unreconstructed face", "series": "The coverage changes, through 1, 3, 6, 9 and 12 in the cell.", "method": "Plane-wave PAW DFT in our DFT code, with a smooth cutoff centred on 570 eV, a Γ-centred 3×3 mesh, a dipole correction, and Gaussian smearing of 0.02 eV, extrapolated to zero. Slabs and gases were relaxed in r²SCAN+rVV10. RPBE, rev-vdW-DF2 and HSE06 are single points on the r²SCAN+rVV10 structures and lattice, and of those only rev-vdW-DF2 has dispersion. The cell keeps the untreated lattice, so a modified layer can be strained. Energies have no zero-point, thermal or spin–orbit terms, and none is a barrier. Each slab's energy had a search for lower electronic states, spin-polarised ones included (a lighter one in HSE06). Each gas is the lowest of a few shapes, in each functional's own lowest spin, which needn't be the measured ground state.", "starting_surface": "In₃₀P₃₀, over 147.0 Å². The slab was cut from the bulk crystal, with 5 atomic layers and a bare, relaxed back. The lowest 2 are held.", "search": "Basin hopping with short anneals, on the learned potentials PET-MAD-XS and PET-MAD-S (1.6), which have no spin, tried 15,275 structures, with the added atoms on the surface, in its bonds and beneath it. The lowest structures on like materials, at a neighbouring coverage (after a further search) and with other added elements were also tried here, first on a learned potential. The surface's own atoms could move, but none was added or lost. A structure didn't count if a molecule had come off (but for a hydride that hydrogen bonds hold), if two like added atoms had bonded, if one lay among the held atoms, or if it stood over 6 Å above the starting top. DFT calculated 16 of them and relaxed 2, with PET-MAD-S choosing the optimiser's steps. The lowest in this cell needn't be the real surface's form, nor one that it can reach.", "known_errors": "This kind's check against measurements passed for structures, and missed for energies and levels. In r²SCAN+rVV10, 25 bond lengths of adatoms on metals, Si and Ge were off by a mean 1.3% (0.03 Å), and the commonest site was right in all 30 layers, though for I on Ni(100) the lowest structure was a rebuilt one, and not the measured overlayer. It overbound H, O, Cl and I on metals by a mean 12% of the bond to the free atom (0.41 eV in 14 cases, against a mark of 8%), and by 28% in the four with a halogen. On those 14, rev-vdW-DF2 erred by 12% and RPBE by 5%. They take the lowest calculated coverage, which can be below the measured one. In r²SCAN+rVV10, eight changes of a work function, ionisation energy or electron affinity were off by a mean 38% (0.51 eV, against a mark of 25%), and 11 of 12 measured signs were right. The largest error was 87% (2.6 eV), for O on diamond, where the search found a rebuilt layer that the real surface needn't have. No binding energy was checked on a semiconductor. Against nine measured enthalpies of reactions among main-group gases, the bare electronic energies were off by a mean 2% (0.16 eV) in r²SCAN+rVV10, 8% in RPBE, 5% in rev-vdW-DF2 and 2% in HSE06. Against four of tungsten's fluorides, which also lack spin–orbit coupling, r²SCAN+rVV10 overbound by a mean 7% (0.9 eV). Removal energies haven't been checked against measurements, and aren't etch rates. They can jump by several eV between coverages, with how well the hole heals. Of about 1,600 whose remaining atoms another calculation also reached, a fifth were over 10% lower with the rest in its lowest known form. RPBE's removal energies can be far below the others'. In one test each on Si, TiN and HfO₂, relaxing the slabs in RPBE at its own volume raised them by 1, 5 and 19% (up to 0.65 eV), which closed under a fifth of that difference. A second search, twice as hard and from another seed, ended over 0.05 eV a cell above or below the first in 3 of 78 plain overlayers, and in 33 of 76 rebuilt layers. Those 33 differed by a median 3% of the mean reaction energy (0.04 eV), and four by over 10%. On the same structures and one k-point, VASP differed from our DFT code by a mean 0.7% in both 173 reaction energies (0.01 eV) and 100 removal energies (0.03 eV).", "lowest_structure_in_r²SCAN+rVV10": "The added atoms lie on the surface, and break none of its back bonds. Still whole: 0 of the 6 HCl.", "reaction_energies_eV (negative is downhill)": [{"reaction": "HCl(g) → HCl(surface, split or whole)", "mean_from_the_starting_surface": {"r²SCAN+rVV10": -1.72, "RPBE": -1.12, "rev-vdW-DF2": -1.51, "HSE06": -1.47}, "methods_on_its_sign": "they agree", "mean_from_3_to_6_in_the_cell": {"r²SCAN+rVV10": -1.79, "RPBE": -1.14, "rev-vdW-DF2": -1.56, "HSE06": -1.52}}], "taking_off_an_atom": {"about": "The energy to take one atom of the surface into the gas, alone or with ligands from within 5 Å. PET-MAD-S ranked up to 12 unlike atoms that have enough within that reach, mostly with only their own and the nearest others, and DFT relaxed what the easiest of those left behind. That had no further search, so each value is an upper bound on its reaction's energy in this cell. A lone atom was taken from a modified site. Bonds and moves are net changes, since a like atom can drop into the hole. Only these products were tried.", "from_this_surface": [{"leaves_as": "InCl(g)", "its_unpaired_electrons_in_r²SCAN+rVV10": 0, "energy_eV": {"r²SCAN+rVV10": 3.54, "RPBE": 1.9, "rev-vdW-DF2": 2.75, "HSE06": 3.02}, "methods_on_the_sign": "they agree", "bonds_cut": {"In–P": 3}, "net_bonds_gained_by_the_rest": {"P–P": 1}, "its_ligands": "It had 1 of its 1 ligand already.", "atoms_tried": 2, "largest_move_of_the_rest_Å": 2.27}, {"leaves_as": "InCl₃(g)", "its_unpaired_electrons_in_r²SCAN+rVV10": 0, "energy_eV": {"r²SCAN+rVV10": 4.39, "RPBE": 2.53, "rev-vdW-DF2": 3.78, "HSE06": 3.6}, "methods_on_the_sign": "they agree", "bonds_cut": {"In–P": 3, "In–Cl": 2}, "its_ligands": "It had 1 of its 3 ligands, and took 2 from other atoms.", "atoms_tried": 1, "largest_move_of_the_rest_Å": 0.65}, {"leaves_as": "PCl₃(g)", "its_unpaired_electrons_in_r²SCAN+rVV10": 0, "energy_eV": {"r²SCAN+rVV10": 6.02, "RPBE": 3.82, "rev-vdW-DF2": 4.85, "HSE06": 5.35}, "methods_on_the_sign": "they agree", "bonds_cut": {"In–P": 3, "P–H": 1, "In–Cl": 3}, "net_bonds_gained_by_the_rest": {"In–H": 2, "In–In": 1}, "its_ligands": "It had none of its 3 ligands, and took 3 from other atoms.", "atoms_tried": 1, "largest_move_of_the_rest_Å": 2.13}], "from_the_starting_surface": [{"leaves_as": "In(g)", "its_unpaired_electrons_in_r²SCAN+rVV10": 1, "energy_eV": {"r²SCAN+rVV10": 5.54, "RPBE": 4.17, "rev-vdW-DF2": 4.62, "HSE06": 5.3}, "methods_on_the_sign": "they agree", "bonds_cut": {"In–P": 3}, "net_bonds_gained_by_the_rest": {"P–P": 2, "In–P": -2}, "atoms_tried": 2, "largest_move_of_the_rest_Å": 1.55, "with_the_rest_in_its_lowest_known_form": {"about": "Another calculation reached a lower structure of the remaining atoms, by taking InO off the surface with added O (1 in the cell). Getting there from this one may take several hops, which weren't calculated.", "energy_eV": {"r²SCAN+rVV10": 5.02, "RPBE": 3.9, "rev-vdW-DF2": 4.41, "HSE06": 4.75}}}]}, "the_modified_layer": {"about": "All in r²SCAN+rVV10, as means over each group. For the surface's own atoms, two numbers are the values before and after the modification. Bonds are judged by distance. A back bond joins two of the starting surface's atoms, other than H and terminal groups, and counts as broken once it's 25% longer or another atom has gone into it. ICOHP (more negative for a stronger covalent bond, and not a bond energy) and the bond order ICOBI come from our DFT code's own, still provisional projection, and compare only between bonds of the same elements. Bader's charges are left out where their basins are in doubt. Löwdin's depend on the projection, and show only trends.", "added_atoms": [{"atoms": "6 Cl, bonded to 1 In", "height_over_those_Å": 1.75, "Bader_charge_e": -0.61, "Löwdin_charge_e": -0.34, "Cl–In": {"length_Å": 2.368, "ICOHP_eV": -5.43, "ICOBI": 0.81}}, {"atoms": "6 H, bonded to 1 P", "height_over_those_Å": 1.13, "Bader_charge_e": -0.43, "Löwdin_charge_e": 0.1, "H–P": {"length_Å": 1.413, "ICOHP_eV": -6.53, "ICOBI": 0.95}}], "lowest_and_highest_added_atom_over_the_starting_top_Å": [0.86, 1.57], "mean_distance_to_the_nearest_like_added_atom_Å": {"Cl": 4.16, "H": 4.16}, "the_surface's_atoms": [{"atoms": "6 In, bonded to 1 Cl of the added atoms", "rise_Å": 0.47, "Bader_charge_e": [0.87, 1.18], "change_of_Löwdin_charge_e": 0.07, "back_bonds_an_atom": {"before": 3.0, "kept": 3.0}, "kept_back_bonds": {"to": "P", "length_Å": [2.512, 2.542], "ICOHP_eV": [-4.89, -4.42], "ICOBI": [0.911, 0.759]}}, {"atoms": "6 P, bonded to 1 H of the added atoms", "rise_Å": -0.27, "Bader_charge_e": [-0.83, -0.13], "change_of_Löwdin_charge_e": 0.21, "back_bonds_an_atom": {"before": 3.0, "kept": 3.0}, "kept_back_bonds": {"to": "In", "length_Å": [2.528, 2.547], "ICOHP_eV": [-4.8, -4.46], "ICOBI": [0.915, 0.767]}}], "broken_back_bonds_in_the_cell": 0}, "levels_eV": {"about": "The edges are the highest filled and lowest empty levels on the mesh, from the vacuum over the top face. The whole slab's are often states of its untreated back, so the upper half's take only levels with a third or more of their weight above about the starting slab's middle, and can jump by 1 eV or more as a level crosses that share. They are a thin slab's, which may be surface states, and aren't the bulk's ionisation energy or electron affinity.", "edges": {"r²SCAN+rVV10": {"before": {"whole_slab": [-5.41, -4.01], "upper_half": [-5.41, -4.01]}, "after": {"whole_slab": [-6.63, -5.05], "upper_half": [-6.63, -5.05]}}, "HSE06": {"before": {"whole_slab": [-5.6, -3.83], "upper_half": [-5.6, -3.83]}, "after": {"whole_slab": [-6.9, -4.94], "upper_half": [-6.9, -4.94]}}}, "rise_of_the_vacuum_level_over_the_held_atoms'_potential": {"r²SCAN+rVV10": 1.18, "RPBE": 1.21, "rev-vdW-DF2": 1.19, "HSE06": 1.26}}, "other_structures": {"others_that_r²SCAN+rVV10_relaxed_to_within_0.01_to_0.2_eV_a_cell": 0, "some_with_other_sites_or_bonds (which needn't be the next lowest)": [{"r²SCAN+rVV10_energy_above_this_one_eV_a_cell": 0.58, "added_atoms": "6 Cl bonded to 1 In; 5 H bonded to 1 P; 1 H bonded to 1 P, with at least one of those over 0.6 Å above it. Broken bonds of the surface's own: 0."}]}, "structure": {"about": "Relaxed in r²SCAN+rVV10, in Cartesian Å, and without its 36 deepest atoms.", "cell": [[12.486, 0.0, 0.0], [0.0, 11.772, 0.0], [0.0, 0.0, 28.0]], "added": ["Cl 12.49 10.12 12.34", "Cl 8.32 10.12 12.34", "Cl 4.16 4.24 12.34", "Cl 8.32 4.24 12.34", "Cl 4.16 10.12 12.34", "Cl 12.48 4.24 12.34", "H 10.41 8.13 11.64", "H 2.08 8.13 11.64", "H 6.24 8.13 11.63", "H 2.08 2.24 11.63", "H 6.24 2.24 11.63", "H 10.40 2.24 11.63"], "others": ["In 4.16 5.83 10.59", "In 12.49 11.72 10.59", "In 8.32 5.83 10.59", "In 8.32 11.72 10.59", "In 4.16 11.72 10.59", "In 0.00 5.83 10.59", "P 6.24 7.28 10.50", "P 2.08 7.28 10.50", "P 10.40 1.40 10.50", "P 10.40 7.28 10.50", "P 2.08 1.40 10.50", "P 6.24 1.40 10.50", "P 4.16 4.41 8.48", "P 8.32 4.41 8.48", "P 12.49 10.30 8.48", "P 8.32 10.30 8.48", "P 4.16 10.30 8.48", "P 12.49 4.41 8.48", "In 6.24 2.94 8.46", "In 2.08 2.94 8.46", "In 10.40 2.94 8.46", "In 2.08 8.83 8.46", "In 6.24 8.83 8.46", "In 10.40 8.83 8.46"]}, "run_times": ["r²SCAN+rVV10 relaxation of the starting surface in our DFT code, with other functionals' single points (60 atoms): 1,436 s on 16 vCPUs (AMD EPYC 9755).", "r²SCAN+rVV10 relaxations of a gas in our DFT code, with other functionals' single points, 5 runs (1 to 4 atoms): 104 to 690 s each on 8 vCPUs (AMD EPYC, Intel Xeon).", "relaxations with the treatment undone, on the learned potential PET-MAD-S (1.6): 30 s on 16 vCPUs (Intel Xeon 6975P-C).", "r²SCAN+rVV10 relaxations of the surfaces that products leave behind, in our DFT code, with other functionals' single points (59 atoms): 3,367 s on 16 vCPUs (AMD EPYC).", "HSE06 single points in our DFT code, from r²SCAN+rVV10's states, 2 runs (59 to 68 atoms): 3,872 to 4,359 s each on 32 vCPUs (AMD EPYC 9755, Intel Xeon).", "basin hopping on the learned potentials PET-MAD-XS and PET-MAD-S (1.6), 4 runs (72 atoms): 1,161 to 1,505 s each on 16 vCPUs (AMD EPYC, Intel Xeon).", "r²SCAN+rVV10 relaxations of a coverage's candidates in our DFT code, with other functionals' single points (72 atoms): 1,538 s on 16 vCPUs (AMD EPYC).", "relaxations with a learned potential, and not DFT, 3 runs (72 atoms): 1 to 2 s each on one shared H100.", "r²SCAN+rVV10 relaxations of the surfaces that products leave behind, in our DFT code, with other functionals' single points (70 atoms): 2,128 s on 32 vCPUs (Intel Xeon).", "a look for atoms to remove, on the learned potential PET-MAD-S (1.6): 21 s on 32 vCPUs (AMD EPYC 9755)."]}